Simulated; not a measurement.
{"formula": "ScZr2Co", "space_group": "P4mm", "property": "magnetic ground state among collinear orders", "method": {"name": "r²SCAN", "program": "dft", "known_error": "On metals of V to Ni other than oxides and halides in our tests, it told rightly whether a magnet has a net moment or is an antiferromagnet in 82 of 96, made strong magnets' net moments 14% too large on average, and gave moments to 13 of 22 that have no magnetic order. Its competing phases and elements may have used any of our builds. Put on one zero, their energies agreed within 0.13 meV per atom in nine of ten, but about one magnetic run in fifty ended in another state."}, "notes": ["The moments are spins alone, and a site's is that within a sphere whose radius is about 0.4 of its atom's shortest bond.", "A label such as Zr1 counts that element's sites, in the structure's order.", "The polarisation is averaged over about 0.1 eV.", "Moments that are too large can reverse the polarisation's sign, as they do in iron.", "r²SCAN puts the magnetic metals Cr, Fe and Co too low in energy beside many of their compounds, so one that has been made can seem unstable, most of all where that element is among its competing phases.", "In our tests r²SCAN made most magnetic metals' net moments too large, a few by over half. A weak moment can be several times too large, and even a large one may not be real."], "caution": "Some of these results are doubtful; see the notes after them.", "values": {"magnetic_order": "ferromagnetic", "kind_of_order_is_decided_in_this_method": true, "net_moment_μB_per_formula_unit": 0.81, "magnetisation_T": 0.12, "site_moments_μB": {"Sc": -0.14, "Zr1": -0.12, "Co": 1.45}, "spin_polarisation_at_fermi_level_percent": 17, "list_of_orders": [{"order": "parallel spins", "energy_meV_per_magnetic_atom": 0}, {"order": "spins opposed in none of the Co–Co pairs at 3.20 Å, none at 4.52 Å and all at 7.84 Å", "energy_meV_per_magnetic_atom": 13.3}, {"order": "spins opposed in 1/4 of the Co–Co pairs at 3.20 Å, half at 4.52 Å and none at 7.84 Å", "energy_meV_per_magnetic_atom": 61}, {"order": "spins opposed in half of the Co–Co pairs at 3.20 Å, all at 4.52 Å and none at 7.84 Å", "energy_meV_per_magnetic_atom": 77}, {"order": "spins opposed in all of the Co–Co pairs at 3.20 Å, none at 4.52 Å and none at 7.84 Å", "energy_meV_per_magnetic_atom": 128}]}, "structure": {"cell": {"a": 3.198, "c": 7.847}, "sites": [["Sc", "1a", 0, 0, 0], ["Zr", "1a", 0, 0, 0.4013], ["Zr", "1b", 0.5, 0.5, 0.6788], ["Co", "1b", 0.5, 0.5, 0.1998]], "relaxed_in": "r²SCAN", "starting_structure": "a calculated one from the Alexandria database"}, "ground_state": {"method": "r²SCAN", "program": "dft", "energy_above_hull_meV_per_atom": 46}, "notes_on_the_results": {"notes": ["By their coarse meshes of k-points, the list's energies can be several meV off.", "This is the lowest state found from nine collinear starts. The list's distances and energies, per Co, are from rougher runs with fewer k-points, on the structure relaxed from parallel spins. With the two compared states relaxed and with the full k-points, the best other state lies 10.2 meV per Co higher. The list leaves out further states, from +109 up."]}}